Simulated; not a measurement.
{"formula": "SrMoF6", "space_group": "P-1", "property": "phonon spectrum", "method": {"name": "harmonic phonons by finite displacements in r²SCAN+U", "program": "The DFT code for the forces and phonopy 4.13 for the interpolation, with our own scripts for the force constants and sums", "known_error": "In our tests of r²SCAN on magnetic insulators, mostly with a U, the highest optical frequency at Γ, without any longitudinal shift, was typically 1% from the measured one and at worst 35% (17 crystals), and the entropy, which lacks the spins' part, up to 22% too low (4)."}, "notes": ["The force constants are from frozen waves at 8 distinct wavevectors, on a superlattice that is at least 9 Å across.", "The LO–TO splitting is from Born charges and ε∞ found by perturbation theory with PBEsol+U, on the crystal as relaxed in PBEsol+U, with a U of 4.38 eV on Mo, so the longitudinal modes and the highest frequency are less sure than the rest.", "The optical frequencies at Γ are without the shift of the longitudinal modes.", "The sums over the modes are given whether or not the crystal survives to each temperature, and leave out anharmonicity, thermal expansion and the spins' part.", "An instability between the calculated wavevectors could be missed, as could a weak one to a uniform strain.", "The Debye temperature is that of a Debye spectrum with the same mean frequency, and can lie far from the usual one, which rests on the sound waves.", "The dispersion's lines are in the reciprocal axes of the conventional cell, and run from Γ up to the wave that doubles the primitive cell. A point with * is interpolated, which is least sure for the lowest branches, and can make a real mode imaginary. At ζ = 0 the longitudinal modes have their shift for that direction. On a superlattice under 10 Å across, a low mode with * can be off by half or more, as one was in our test of HfVGe. Here the interpolation may well make the lowest modes too soft.", "Wavevectors q are in the reciprocal axes of the conventional cell.", "The remaining notes are on the crystal's structure and ground state.", "The gap in r²SCAN+U may be too narrow, but a U on Mo or W can also open a gap in a crystal that is really a metal.", "r²SCAN+U can choose the wrong magnetic order, or give one to a crystal that really has none.", "With a U, an order of the d orbitals can distort a crystal far more than it really does."], "caution": "Some of these results are doubtful; see the notes after them.", "structure": {"cell": {"a": 4.583, "b": 4.828, "c": 4.863, "alpha": 96.38, "beta": 97, "gamma": 97.85}, "sites": [["Sr", "1a", 0, 0, 0], ["Mo", "1h", 0.5, 0.5, 0.5], ["F", "2i", 0.1519, 0.5666, 0.2608], ["F", "2i", 0.2615, 0.1578, 0.5692], ["F", "2i", 0.4443, 0.7484, 0.8455]], "relaxed_in": "r²SCAN+U (U = 2.7 eV on Mo)", "starting_structure": "a guess, made by putting other elements into another crystal's structure, and relaxing or resizing it with learned potentials"}, "values": {"has_imaginary_modes": false, "highest_frequency_cm-1": 664, "optical_frequencies_at_gamma_cm-1": [86, 95, 110, 117, 135, 162, 169, 202, 203, 232, 234, 257, 269, 292, 302, 477, 503, 532, 532, 537, 619], "highest_longitudinal_frequency_at_gamma_cm-1": 664, "frequencies_at_zone_boundary_cm-1": {"q = (1/2, 0, 0)": [53, 67, 78, 86, 104, 126, 135, 148, 158, 170, 200, 210, 211, 256, 263, 270, 291, 322, 480, 495, 511, 554, 610, 643], "q = (0, 1/2, 1/2)": [57, 61, 70, 75, 82, 121, 130, 136, 158, 173, 198, 206, 219, 229, 258, 287, 305, 309, 479, 505, 520, 578, 604, 609], "q = (0, 0, 1/2)": [57, 68, 81, 93, 102, 113, 127, 142, 162, 166, 183, 220, 225, 246, 248, 292, 301, 302, 485, 517, 519, 539, 612, 626], "q = (1/2, 0, 1/2)": [58, 69, 76, 94, 97, 105, 121, 139, 172, 175, 192, 205, 219, 247, 254, 290, 296, 311, 480, 517, 535, 547, 598, 612], "q = (1/2, 1/2, 0)": [58, 59, 73, 79, 94, 124, 135, 135, 167, 170, 176, 217, 225, 252, 254, 272, 290, 327, 471, 501, 543, 566, 590, 616], "q = (0, 1/2, 0)": [61, 63, 82, 84, 97, 121, 123, 145, 170, 184, 199, 215, 228, 237, 250, 290, 290, 308, 472, 515, 525, 536, 612, 640], "q = (1/2, 1/2, 1/2)": [64, 78, 89, 107, 111, 113, 121, 127, 147, 161, 186, 194, 220, 232, 277, 277, 286, 334, 489, 513, 536, 548, 561, 618]}, "dispersion_cm-1": {"(ζ, 0, 0)": {"ζ = 0": [0, 0, 0, 87, 95, 117, 135, 150, 167, 169, 203, 220, 232, 238, 257, 285, 292, 311, 482, 503, 532, 532, 619, 639], "ζ = 1/8*": [17, 28, 42, 86, 95, 120, 126, 154, 157, 179, 198, 220, 226, 245, 258, 284, 290, 314, 482, 502, 524, 540, 618, 640], "ζ = 1/4*": [33, 53, 78, 83, 95, 110, 129, 146, 161, 183, 193, 218, 221, 252, 258, 277, 291, 318, 481, 499, 518, 547, 615, 641], "ζ = 3/8*": [46, 72, 76, 85, 104, 111, 136, 148, 158, 175, 198, 213, 216, 256, 260, 272, 291, 321, 480, 497, 513, 552, 611, 642], "ζ = 1/2": [53, 67, 78, 86, 104, 126, 135, 148, 158, 170, 200, 210, 211, 256, 263, 270, 291, 322, 480, 495, 511, 554, 610, 643]}, "(0, ζ, 0)": {"ζ = 0": [0, 0, 0, 93, 102, 117, 135, 142, 169, 186, 203, 210, 232, 253, 257, 271, 292, 303, 491, 503, 532, 534, 619, 638], "ζ = 1/8*": [20, 26, 36, 92, 99, 118, 130, 144, 166, 189, 205, 211, 232, 245, 262, 271, 292, 305, 487, 506, 529, 537, 618, 638], "ζ = 1/4*": [39, 49, 69, 85, 92, 113, 131, 146, 162, 189, 209, 213, 230, 238, 257, 277, 293, 307, 480, 511, 526, 539, 616, 638], "ζ = 3/8*": [54, 63, 78, 86, 98, 104, 137, 141, 166, 187, 204, 214, 230, 236, 252, 284, 293, 308, 474, 514, 525, 537, 613, 640], "ζ = 1/2": [61, 63, 82, 84, 97, 121, 123, 145, 170, 184, 199, 215, 228, 237, 250, 290, 290, 308, 472, 515, 525, 536, 612, 640]}, "(0, 0, ζ)": {"ζ = 0": [0, 0, 0, 87, 109, 117, 135, 162, 169, 170, 203, 204, 232, 234, 257, 270, 292, 323, 498, 503, 532, 537, 619, 636], "ζ = 1/8*": [18, 20, 33, 86, 108, 117, 132, 160, 167, 168, 202, 208, 230, 236, 254, 275, 292, 322, 494, 507, 528, 540, 618, 634], "ζ = 1/4*": [35, 43, 62, 84, 107, 118, 125, 154, 158, 171, 198, 215, 227, 239, 250, 283, 294, 317, 490, 511, 523, 542, 616, 629], "ζ = 3/8*": [49, 64, 79, 87, 102, 113, 130, 144, 157, 171, 189, 220, 225, 243, 250, 289, 296, 309, 486, 515, 520, 540, 614, 626], "ζ = 1/2": [57, 68, 81, 93, 102, 113, 127, 142, 162, 166, 183, 220, 225, 246, 248, 292, 301, 302, 485, 517, 519, 539, 612, 626]}}, "density_of_states": {"bin_width_cm-1": 40, "percent_of_modes": [1, 10, 14, 12, 9, 10, 8, 9, 1, 0, 0, 3, 6, 6, 3, 6, 0]}, "mean_frequency_cm-1": 267, "mean_frequency_by_element_cm-1": {"Sr": 101, "Mo": 257, "F": 296}, "debye_temperature_of_the_mean_frequency_K": 512, "widest_gap_cm-1": 133, "branch_groups": [{"branches": 18, "range_cm-1": [0, 334], "kinetic_energy_percent": {"F": 72, "Sr": 17, "Mo": 12}}, {"branches": 6, "range_cm-1": [467, 664], "kinetic_energy_percent": {"F": 85, "Mo": 14}}], "zero_point_energy_meV_per_atom": 49.6, "vibrational_free_energy_meV_per_atom": {"50 K": 49, "100 K": 46, "200 K": 32, "298 K": 8, "600 K": -104, "1000 K": -309}, "vibrational_entropy_J_per_K_mol_atoms": {"50 K": 2.9, "100 K": 8.7, "200 K": 19.1, "298 K": 27.0, "600 K": 42.8, "1000 K": 55.2}, "isochoric_heat_capacity_J_per_K_mol_atoms": {"50 K": 5.5, "100 K": 11.7, "200 K": 18.1, "298 K": 21.1, "600 K": 23.8, "1000 K": 24.5}, "isochoric_specific_heat_at_298_K_J_per_g_K": 0.566, "mean_on_site_force_constant_N_per_m": {"Sr": 66, "Mo": 601, "F": 132}, "rms_displacement_along_one_axis_at_298_K_Å": null, "rms_displacement_along_one_axis_at_0_K_Å": null, "rms_displacement_by_axis_at_298_K_Å": null}, "ground_state": {"method": "r²SCAN+U", "program": "dft", "energy_above_hull_meV_per_atom": 0, "magnetic_order": "antiferromagnetic"}, "notes_on_the_results": {"notes": ["No mode is imaginary at the wavevectors that were calculated. Between them the interpolation dips to 3i cm⁻¹ in a few modes, which is probably its own error.", "The zone's boundary is listed only where a wave doubles the cell. The softest mode there has 62% of its kinetic energy on F and 38% on Mo. F moves furthest.", "The displacements are unsettled and may be far off, and the sums at 50 to 200 K are less sure than the rest, since they rest on the longest waves, which the interpolation makes too soft.", "The forces are those of its calculated antiferromagnetic order at 0 K.", "Its d or f orbitals are ordered, and how its modes split depends on which of their states the search found.", "The remaining notes are on the crystal's structure and ground state.", "The crystal's relaxation began in space group R-3m with 8 atoms in the primitive cell, and didn't keep that symmetry."]}, "run_times": {"this_property": ["r²SCAN+U single point, 124 runs (spin-polarised): from 15 s (16 atoms, 144 k-points) to 1.9 min (32 atoms, 72 k-points) on 16 vCPUs, summing to 1.8 h.", "PBEsol+U single point, 4 runs (16 atoms, spin-polarised): from 13 s (24 k-points, light settings) to 25 s (48 k-points) on 4 vCPUs (Intel Xeon), summing to 74 s.", "PBEsol+U single point (16 atoms, 168 k-points, spin-polarised): 17 s on 16 vCPUs (Intel Xeon).", "PBEsol+U search for the lowest filling of the orbitals, 2 runs (16 atoms, spin-polarised, light settings): 25 s (18 k-points) and 53 s (12 k-points) on 4 vCPUs (Intel Xeon).", "PBEsol+U relaxation, 2 runs (16 atoms, 48 k-points, spin-polarised): 6 s (2 steps) and 25 s (18 steps) on 16 vCPUs.", "PBEsol+U single point with band energies, 2 runs (16 atoms, 168 k-points, spin-polarised): 25 s (bands at 60 k-points) and 43 s (bands at 180 k-points) on 16 vCPUs (Intel Xeon).", "PBEsol+U DFPT permittivity and Born charges with their ground state (16 atoms, 60 k-points, further k-points of its own for the field's response, spin-polarised): 41 s on 16 vCPUs (Intel Xeon).", "phonopy, phonon spectrum and thermal properties from given force constants (8 atoms): 3 s on 4 vCPUs (AMD EPYC).", "phonopy, phonon density of states from given force constants (8 atoms): 3 s on 4 vCPUs (AMD EPYC).", "phonopy, phonon dispersion from given force constants (8 atoms): 2 s on 4 vCPUs (AMD EPYC).", "Together these used 30 vCPU-hours."]}}